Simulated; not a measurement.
{"formula": "Zn2MoO4(TeO3)", "space_group": "P2_1", "property": "relaxed structure and ground state", "method": {"name": "BLYP", "program": "dft", "in_general": "The crystal is relaxed with density functional theory in a plane-wave PAW code, using BLYP, a GGA functional, with spin. DFT starts from a learned potential's guess (PET-MAD or PET-OMat) where that lies near the starting structure, and from the starting structure too where the guess goes far. A few collinear magnetic orders are tried wherever a moment survives, and the relaxation keeps the starting symmetry unless such an order lowers it. All this is at 0 K, for perfectly ordered crystals, without zero-point energy, spin–orbit coupling, a Hubbard U or long-range dispersion forces."}, "values": {"volume_Å3_per_atom": 15.82, "density_g_per_cm3": 4.45, "formation_energy_eV_per_atom": -1.643, "band_gap_eV": 3.35, "least_direct_gap_eV": 3.35, "magnetic_order": "none"}, "structure": {"cell": {"a": 5.255, "b": 8.982, "c": 7.506, "beta": 100.77}, "sites": [["Zn", "2a", 0.0345, 0, 0.2655], ["Zn", "2a", 0.4376, 0.1677, 0.9718], ["Mo", "2a", 0.4063, 0.6645, 0.4763], ["Te", "2a", 0.008, 0.8742, 0.8657], ["O", "2a", 0.1847, 0.3361, 0.9448], ["O", "2a", 0.214, 0.6967, 0.8786], ["O", "2a", 0.1901, 0.5321, 0.5447], ["O", "2a", 0.2536, 0.8408, 0.4369], ["O", "2a", 0.2348, 0.9937, 0.0414], ["O", "2a", 0.3012, 0.1788, 0.3543], ["O", "2a", 0.5184, 0.1002, 0.7343]], "relaxed_in": "BLYP", "starting_structure": "a measured one from the Crystallography Open Database", "before_relaxation": {"space_group": "P2_1", "cell": {"a": 5.178, "b": 8.409, "c": 7.241, "beta": 99.35}, "sites": [["Zn", "2a", 0.022, 0, 0.2605], ["Zn", "2a", 0.4488, 0.1796, 0.9894], ["Mo", "2a", 0.4222, 0.6718, 0.4842], ["Te", "2a", 0.0161, 0.8909, 0.855], ["O", "2a", 0.1885, 0.3497, 0.9567], ["O", "2a", 0.2038, 0.6986, 0.8655], ["O", "2a", 0.2233, 0.5185, 0.551], ["O", "2a", 0.2439, 0.848, 0.4499], ["O", "2a", 0.2551, 0.9883, 0.0461], ["O", "2a", 0.2916, 0.1963, 0.3427], ["O", "2a", 0.4939, 0.1125, 0.7319]]}}, "measured": ["Measured at 293 K: a = 5.178 Å, b = 8.409 Å, c = 7.241 Å and β = 99.35° (Nguyen et al., Inorganic Chemistry, 2011; COD 4325287). The relaxed volume is 11.9% larger. In the measured cell, the relaxed fractional coordinates put every atom within 0.24 Å of its measured place."], "notes_on_the_results": {"notes": ["Relaxed Zn₂MoO₄(TeO₃): space group P2_1, 22 atoms in the primitive cell, 15.82 Å³ per atom, 4.45 g/cm³", "Neighbours: Zn1 has 6 O at 2.03 to 2.34 Å [ZnO₆ octahedron, uneven bonds, angles 73 to 107°]. Zn2 has 4 O (1 at 1.98, 2 at 2.00 and 1 at 2.01 Å) [ZnO₄ tetrahedron, angles 102 to 119°]. Mo has 4 O at 1.77 to 1.81 Å [MoO₄ tetrahedron]. Te has 3 O (2 at 1.92 and 1 at 1.93 Å) [TeO₃ trigonal pyramid]. O1 and O2 have 1 Te at 1.92 Å and 2 Zn (1 at 1.98 to 2.00 and 1 at 2.30 to 2.34 Å). O3, O4, O6 and O7 have 1 Mo at 1.77 to 1.81 Å and 1 Zn at 2.00 to 2.15 Å (Mo–O–Zn 126 to 152°). O5 has 1 Te at 1.93 Å and 2 Zn at 2.01 and 2.15 Å. The shortest Zn–Mo distance is 3.53 Å and Zn–Zn 3.65 Å.", "Formation energy: −1.643 eV per atom, from hcp Zn (space group P6_3/mmc), bcc Mo (space group Im-3m), trigonal Te (space group P3_121) and O₂ molecules.", "Magnetism: no moments survive from a start with parallel spins.", "Band gap (BLYP): 3.35 eV, direct, at Γ."]}, "run_times": {"this_calculation": ["The learned potential PET-MAD, first guess at the structure, which DFT may not use (22 atoms): 12 s on 4 vCPUs (AMD EPYC).", "BLYP single point, 2 runs (22 atoms): 60 s (36 k-points, spin-polarised) and 77 s (120 k-points) on 4 vCPUs (Intel Xeon).", "BLYP relaxation, 2 runs (22 atoms, 36 k-points): 6 s (2 steps) and 58 s (9 steps) on 16 vCPUs.", "BLYP single point with band energies (22 atoms, 36 k-points, bands at 76 k-points): 36 s on 16 vCPUs (Intel Xeon).", "BLYP single point with band energies (22 atoms, 36 k-points, bands at 5 k-points): 38 s on 4 vCPUs (Intel Xeon).", "Together these used 39 vCPU-minutes."]}}